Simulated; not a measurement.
{"formula": "Na3Ca2AuO6", "space_group": "C2/m", "property": "Mössbauer parameters", "of": {"nucleus": "197Au"}, "method": {"name": "r²SCAN", "program": "dft", "known_error": "Those of linear gold(I) were 11 to 38% too small, and those of square-planar gold(III) up to 1.9 mm/s off, most of all where the measured one is near zero."}, "notes": ["Spin–orbit coupling is left out, which can move the gradients at and beside Au. In our tests it moved some heavy elements' by next to nothing, and Bi's in Bi₂Se₃ by over half.", "The remaining notes are on the crystal's structure and ground state.", "In our tests on compounds of Rh, Ir, Pd, Pt or Au with oxygen or a halogen, the gap in r²SCAN was typically 30 to 50% narrower than HSE06's, which may itself be too wide."], "structure": {"cell": {"a": 5.703, "b": 9.881, "c": 5.781, "beta": 109.22}, "sites": [["Na", "2a", 0, 0, 0], ["Na", "4g", 0, 0.3431, 0], ["Ca", "4h", 0, 0.1673, 0.5], ["Au", "2d", 0, 0.5, 0.5], ["O", "4i", 0.2731, 0, 0.7104], ["O", "8j", 0.2195, 0.3525, 0.718]], "relaxed_in": "r²SCAN", "starting_structure": "a calculated one from the Alexandria database"}, "values": {"sites": {"Au": {"isomer_shift_mm_per_s": null, "quadrupole_splitting_mm_per_s": -0.3, "Vzz_1e21_V_per_m2": -2.83, "asymmetry": 0.23, "Vzz_axis": "towards a neighbouring O"}}}, "ground_state": {"method": "r²SCAN", "program": "dft", "energy_above_hull_meV_per_atom": 0, "magnetic_order": "none"}, "notes_on_the_results": {"notes": ["The parameters are for atoms at rest. Velocities are for the γ ray of 77.3 keV. The splitting has the sign of eQVzz, for the ground level's tabulated quadrupole moment Q of +547 mb (Stone, IAEA, INDC(NDS)-0833, 2021).", "At Au the isomer shift comes out as +0.92 mm/s.", "By Löwdin's projections in the DFT code, Au's d orbitals hold 8.62 electrons, and dxy + dx²−y² − (dxz + dyz)/2 − dz² is 0.00, with z along the axis of Vzz. These counts move charge from anions to cations, so they compare only between sites with like neighbours, and to about 0.03 electron. A positive imbalance makes Vzz more positive, but uneven p orbitals, which aren't counted, often outweigh it.", "The isomer shift is against a source in Pt, from the density at the nucleus by a straight line that is fitted to the measured shifts of 12 sites. It misses those by nearly a fifth of their range, so the shift isn't given as a value."]}, "run_times": {"this_property": ["r²SCAN single point with electric field gradients (12 atoms, 294 k-points): 27 s on 4 vCPUs (Intel Xeon).", "r²SCAN single point (12 atoms, 294 k-points): 60 s on 4 vCPUs (Intel Xeon).", "Together these used 5.8 vCPU-minutes."]}}